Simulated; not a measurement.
{"what": "The passage of one Zn atom through monolayer 1T-ZrS₂ with two S vacancies, one in each face and as close as they can be.", "series": ["Metals through monolayer 1T-ZrS₂ with two S vacancies, one in each face and as close as they can be (the metal changes)", "Zn through openings in monolayer 1T-ZrS₂ (the opening changes)", "Zn through sheets with two chalcogen vacancies, one in each face and as close as they can be (the sheet changes)"], "method": "Plane-wave PAW DFT in our DFT code, with a smooth cutoff about 360 eV, Gaussian smearing of 0.01 eV, a dipole correction and a search for lower electronic states at each minimum and top. Structures, and every value that names no other method, are from r²SCAN+rVV10 on Γ alone, at its own lattice constant. The values of HSE06+rVV10, rev-vdW-DF2, RPBE are single points at those structures, and not their own minima or saddles. HSE06's rVV10 has our DFT code's own fitted damping. RPBE has no dispersion. Each value under energies includes the change that r²SCAN+rVV10 gave on a Γ-centred 3×3 k-mesh. The periodic cell is neutral, with one guest, and the sheet free-standing, with no substrate, metal film or field. Energies are static, with no zero-point or thermal terms, and with collinear spin and no spin–orbit coupling.", "search": "The learned potential PET-MAD-S 1.6 proposed the structures: it dropped the atom on up to ten spots of each face (or of one, where they're alike) and put it at 16 random places in the sheet, all within 3.4 Å of the defect's middle, and relaxed 4 ways through, of which 1 had its minima relaxed in DFT. The minima and tops given here were then relaxed in r²SCAN+rVV10, with every atom free and the cell fixed, the tops by a climbing elastic band. The atom was also dropped into the widest channel in r²SCAN+rVV10 itself. The path is the lowest over all those hops, which may be joined through copies by symmetry. Hops that looked far lower than the highest weren't climbed. No path was tried on which the atom stays behind in place of one of the sheet's, so a lower route may exist.", "lab_check": "The barriers are unchecked, as we found no measured one for a metal's passage through a known opening. Against related measurements, mostly on supported sheets or bulk crystals, r²SCAN+rVV10 missed two of our marks. Taking a top under the free atom's energy plus 0.3 eV as passable, it gave 4 of 5 reported outcomes (3 of them inferred with DFT's help), but not the only one that was blocked, Au at bilayer silica. For K on graphene it gave a binding 46% (0.46 eV) stronger, and a height just over 7% lower, than those on graphite, against marks of 25% and 7%. It met our marks on 6 bond lengths in graphene's holes (1.2% off on average; 4 are EXAFS fits of N-doped carbon powders) and on adatoms' sites and magnetism (5 of 6 right, but not Co's site).", "known_errors": "The search can miss a lower path or minimum. A second one, with other random starts and twice the effort, moved 5 of 58 random cases' barriers by over 0.1 eV: one down by 0.4 eV (53%), and four up by 8 to 14%. Another learned potential led DFT to a barrier over 0.1 eV lower in 2 of 27 (by 4 to 5%), and to such a deeper minimum in 1 of 28 (by 7% of its binding). Cells about twice as large moved 10 barriers by 0.05 eV on average (1.5% of their mean, but 45% of the smallest), and their binding energies by up to 7%, though the cases that depend most on the k-mesh weren't among them. In 4 cases VASP, on the same structures, differed by up to 0.02 eV in the barrier (at most 8%) and up to 0.13 eV in the binding energy (29% of that one).", "definitions": "A minimum counts if the guest has pulled none of the sheet's atoms from its place and lies within 4.2 Å of the defect's axis, or else only where no other was found. A landing is the lowest such one that an atom dropped from that side relaxed into, which can lie within the sheet, or at which the proposed paths stopped at over 1.9 Å from the middle on that side, if the way from there has the same top. A barrier is the path's top over that landing, so it leaves out the energy to get away again afterwards. The binding energy is the free atom's and the empty sheet's, less that of the deepest minimum that counts, which needn't lie on the path. A height is over the sheet's middle plane, as that lies about the atom. The solid metal is hcp Zn.", "empty_sheet": {"cell": "Zr16S30", "unstrained_lattice_constant_A": 3.678, "faces_are_alike": true, "widest_straight_channel_radius_to_the_nuclei_A": 2.24, "cell_moment_muB": {"r²SCAN+rVV10": 2.0, "HSE06+rVV10": 2.0, "rev-vdW-DF2": 2.0, "RPBE": 2.0}, "about_the_moments": "On the finer k-mesh r²SCAN+rVV10 gives the cell 2.22 μB, so these moments, and the splitting of any levels, come partly from the coarser one.", "highest_filled_and_lowest_empty_level_from_the_upper_vacuum_eV": {"r²SCAN+rVV10": [-5.22, -5.12], "HSE06+rVV10": [-5.25, -4.98]}, "about": "This is the lowest form that was found from starts near the plain cut. One whose atoms have hopped to other sites could be lower.", "largest_move_as_the_opening_relaxed_A": 0.41}, "free_atom_moment_muB": {"r²SCAN+rVV10": 0.0, "HSE06+rVV10": 0.0, "rev-vdW-DF2": 0.0, "RPBE": 0.0}, "energies": {"barrier_from_above_eV": {"r²SCAN+rVV10": 0.9, "HSE06+rVV10": 0.86, "rev-vdW-DF2": 0.77, "RPBE": 0.96}, "binding_energy_eV": {"r²SCAN+rVV10": 1.17, "HSE06+rVV10": 1.0, "rev-vdW-DF2": 0.85, "RPBE": 0.37}, "top_over_the_free_atom_eV": {"r²SCAN+rVV10": -0.27, "HSE06+rVV10": -0.14, "rev-vdW-DF2": -0.08, "RPBE": 0.59}, "deepest_minimum_over_the_solid_metal_eV": {"r²SCAN+rVV10": 0.52}, "top_over_the_solid_metal_eV": {"r²SCAN+rVV10": 1.42}, "deepest_minimum_over_an_adatom_on_the_perfect_sheet_eV": {"r²SCAN+rVV10": -0.84, "HSE06+rVV10": -0.93, "rev-vdW-DF2": -0.9, "RPBE": -0.76}, "top_over_an_adatom_on_the_perfect_sheet_eV": {"r²SCAN+rVV10": 0.06, "HSE06+rVV10": -0.07, "rev-vdW-DF2": -0.13, "RPBE": 0.2}}, "agreement": {"barrier_from_above": "The 4 functionals span 0.19 eV (21% of r²SCAN+rVV10's value), and agree on the sign.", "binding_energy": "The 4 functionals span 0.80 eV (68% of r²SCAN+rVV10's value), and agree on the sign.", "top_over_the_free_atom": "The 4 functionals span 0.86 eV (319% of r²SCAN+rVV10's value), and differ in sign."}, "rates": {"about": "log₁₀ of the passages a second of an atom at the upper landing, by Arrhenius's law with an assumed, and not calculated, attempt frequency of 10¹³ per second. It leaves out getting away on the far side, and the atom's leaving by easier ways.", "at_100_C": {"r²SCAN+rVV10": 0.8, "HSE06+rVV10": 1.4, "rev-vdW-DF2": 2.6, "RPBE": 0.0, "spread_in_decades": 2.6}, "at_400_C": {"r²SCAN+rVV10": 6.3, "HSE06+rVV10": 6.6, "rev-vdW-DF2": 7.2, "RPBE": 5.8, "spread_in_decades": 1.4}}, "landing_from_above": {"height_A": 1.5, "nearest_neighbours_A": {"S": [2.45, 2.45], "Zr": [2.78, 2.78]}, "guest_hirshfeld_moment_muB": 0.0, "guest_bader_charge_e": 0.0, "largest_move_of_a_sheet_atom_A": 0.19, "cell_moment_muB": {"r²SCAN+rVV10": 0.0, "HSE06+rVV10": 0.0, "rev-vdW-DF2": 0.0, "RPBE": 0.0}, "highest_filled_and_lowest_empty_level_from_the_upper_vacuum_eV": {"r²SCAN+rVV10": [-5.12, -4.96], "HSE06+rVV10": [-5.14, -4.8]}}, "top_of_the_path": {"height_A": -0.23, "nearest_neighbours_A": {"S": [2.52, 2.52], "Zr": [2.62, 2.62, 2.74]}, "guest_hirshfeld_moment_muB": 0.01, "guest_bader_charge_e": -0.11, "largest_move_of_a_sheet_atom_A": 0.27, "cell_moment_muB": {"r²SCAN+rVV10": 0.0, "HSE06+rVV10": 0.0, "rev-vdW-DF2": 0.0, "RPBE": 0.0}, "about_the_moments": "On the finer k-mesh r²SCAN+rVV10 gives the cell 2.22 μB, so these moments, and the splitting of any levels, come partly from the coarser one.", "highest_filled_and_lowest_empty_level_from_the_upper_vacuum_eV": {"r²SCAN+rVV10": [-5.22, -5.05], "HSE06+rVV10": [-5.26, -4.92]}, "energy_of_bending_the_sheet_alone_eV": 0.34}, "path": {"about": "From above to below, in r²SCAN+rVV10, without the finer mesh. Energies count from the landing from above, and the images' include the smearing's entropy.", "steps": [{"minimum_eV": 0.0, "height_A": 1.5, "nearest_neighbours_A": {"S": [2.45, 2.45], "Zr": [2.78, 2.78]}}, {"hop": "climbed", "top_eV": 0.91, "images_height_A": [1.5, 1.11, 0.38, -0.23, -0.81, -1.37, -1.67, -1.65, -1.51], "images_eV": [0.0, 0.13, 0.69, 0.91, 0.72, 0.3, 0.15, 0.08, 0.0], "images_cell_moment_muB": [0, 0, 0, 0, 0, 0, 0, 0, 0]}, {"minimum_eV": 0.0, "height_A": -1.5, "nearest_neighbours_A": {"S": [2.45, 2.45], "Zr": [2.78, 2.78]}}], "crosses_this_far_from_the_axis_A": 0.9}, "structures": {"about": "Cartesian positions in Å, from r²SCAN+rVV10, of the guest and of 24 of the sheet's atoms about its way.", "cell": [[14.714, 0.0, 0.0], [-7.357, 12.742, 0.0], [0.0, 0.0, 17.0]], "empty": ["Zr -1.08 1.88 0.00", "Zr -2.81 4.87 0.00", "S -0.90 3.76 1.49", "S -2.80 2.66 -1.49", "Zr 2.81 -4.87 0.00", "Zr 1.08 -1.88 0.00", "S 2.80 -2.66 1.49", "S 0.90 -3.76 -1.49", "Zr 3.03 1.75 -0.27", "S 4.54 0.57 1.35", "S 2.62 -0.50 -1.39", "Zr 0.93 4.80 -0.05", "S 2.76 3.65 1.35", "S 0.88 2.52 -1.39", "Zr 4.62 -1.59 -0.05", "S -4.75 -2.74 1.58", "Zr -4.62 1.59 0.05", "S -2.62 0.50 1.38", "S -4.54 -0.57 -1.35", "S -4.58 3.71 1.49", "Zr -0.93 -4.80 0.05", "Zr -3.03 -1.75 0.27", "S -0.88 -2.52 1.39", "S -2.76 -3.65 -1.35"], "landing_from_above": ["Zn -0.21 -0.12 1.47", "Zr -1.06 2.01 -0.10", "Zr -2.82 4.88 -0.06", "S -0.91 3.81 1.48", "S -2.87 2.68 -1.55", "Zr 2.82 -4.88 -0.06", "Zr 1.21 -1.93 -0.09", "S 2.84 -2.69 1.48", "S 0.89 -3.82 -1.55", "Zr 2.90 1.68 -0.14", "S 4.52 0.53 1.42", "S 2.72 -0.52 -1.45", "Zr 0.93 4.84 -0.04", "S 2.72 3.65 1.42", "S 0.91 2.61 -1.45", "Zr 4.66 -1.62 -0.04", "S -4.74 -2.73 1.62", "Zr -4.66 1.63 0.01", "S -2.57 0.54 1.37", "S -4.52 -0.57 -1.34", "S -4.57 3.73 1.47", "Zr -0.92 -4.85 0.02", "Zr -3.05 -1.76 0.28", "S -0.82 -2.50 1.37", "S -2.76 -3.63 -1.34"], "top_of_the_path": ["Zn -0.81 -0.47 -0.26", "Zr -1.14 2.13 -0.10", "Zr -2.83 4.92 -0.01", "S -0.91 3.88 1.51", "S -2.92 2.74 -1.58", "Zr 2.85 -4.91 -0.01", "Zr 1.27 -2.05 -0.10", "S 2.90 -2.73 1.51", "S 0.92 -3.90 -1.58", "Zr 3.01 1.74 -0.26", "S 4.52 0.56 1.37", "S 2.70 -0.53 -1.42", "Zr 0.93 4.84 -0.04", "S 2.75 3.64 1.37", "S 0.89 2.60 -1.42", "Zr 4.66 -1.61 -0.04", "S -4.84 -2.79 1.66", "Zr -4.64 1.62 -0.02", "S -2.54 0.53 1.29", "S -4.56 -0.61 -1.32", "S -4.58 3.71 1.48", "Zr -0.91 -4.83 -0.02", "Zr -3.13 -1.81 0.35", "S -0.81 -2.47 1.29", "S -2.81 -3.64 -1.32"]}, "run_times": ["relaxation with r²SCAN+rVV10 in our DFT code (3 atoms): 7 s on 8 vCPUs (AMD EPYC).", "starting structures, relaxed by the learned potential PET-MAD-S 1.6 (46 atoms): 48 s on 4 vCPUs (AMD EPYC).", "r²SCAN+rVV10 relaxations in our DFT code, with searches for lower electronic states, 21 runs (46 to 47 atoms): 127 to 474 s each on 16 vCPUs (AMD EPYC, Intel Xeon).", "a search for resting places and paths, by the learned potential PET-MAD-S 1.6 (47 atoms): 138 s on 8 vCPUs (Intel Xeon).", "r²SCAN+rVV10 climbing elastic band in our DFT code, with a search for lower electronic states at its top (47 atoms): 445 s on 16 vCPUs (AMD EPYC).", "single points in our DFT code, with searches for lower electronic states, by r²SCAN+rVV10, rev-vdW-DF2, RPBE, 4 runs (1 to 47 atoms): 23 to 1,286 s each on 16 vCPUs (AMD EPYC, Intel Xeon).", "HSE06+rVV10 single point in our DFT code, started from r²SCAN+rVV10's, with searches for lower electronic states, 2 runs (47 atoms): 30 to 42 s each on one H100.", "single points in our DFT code, with searches for lower electronic states, by r²SCAN+rVV10 (46 atoms): 195 s on 16 vCPUs (Intel Xeon).", "HSE06+rVV10 single point in our DFT code, started from r²SCAN+rVV10's, with searches for lower electronic states, 2 runs (1 to 46 atoms): 18 to 46 s each on one H200.", "r²SCAN+rVV10 relaxation of the solid metal in our DFT code (2 atoms): 17 s on 8 vCPUs (AMD EPYC)."]}